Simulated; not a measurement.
{"formula": "ZnIn5Se8", "space_group": "F-43m", "property": "relaxed structure and formation energy", "method": {"name": "r²SCAN+rVV10", "program": "dft"}, "notes": ["A learned potential took the relaxation's first steps, and DFT finished it. No distortion of lower symmetry was looked for, except any that an order of spins or orbitals brings, so the crystal may be unstable against one.", "The hull is built from a list of measured and predicted phases of these elements, in the same method. Most of those were relaxed by a learned potential and then loosely by DFT, which in a few left the potential's cell as it was.", "The states at the Fermi level are averaged over about 0.1 eV.", "A label such as In1 counts that element's sites, in the structure's order.", "The formation energy is relative to hcp Zn, fcc In and trigonal Se.", "Our list of phases has no other structure of this formula, so none was compared."], "values": {"formation_energy_eV_per_atom": -0.657, "energy_above_hull_meV_per_atom": 45, "cohesive_energy_eV_per_atom": 3.27, "band_gap_eV": 0.0, "states_at_fermi_level_per_eV_per_atom": 0.2, "unenhanced_sommerfeld_coefficient_mJ_per_K2_per_mol_of_atoms": 0.47, "density_g_per_cm3": 5.84, "volume_Å3_per_atom": 25.83, "magnetic_order": "none", "dimensions_of_bonding": 3, "is_polar": false, "nearest_neighbours_Å": {"Zn–Se": 2.51, "In–Se": 2.61}, "neighbours": {"Zn": "4 Se at 2.51 Å [ZnSe₄ tetrahedron]", "In1": "4 Se at 2.61 Å [InSe₄ tetrahedron]", "In2": "6 Se (3 at 2.76 and 3 at 2.77 Å) [InSe₆ octahedron, angles 85 to 93°]", "Se1": "4 In (1 at 2.61 and 3 at 2.77 Å)", "Se2": "1 Zn at 2.51 Å and 3 In at 2.76 Å"}, "shortest_distances_of_other_pairs_Å": {"In–In": 3.91}, "lowest_mixture_of_other_formulas": [{"formula": "ZnIn2Se4", "space_group": "I-4", "share_of_atoms": 0.5, "formation_energy_eV_per_atom": -0.737, "structure_is_from": "the Materials Project"}, {"formula": "In2Se3", "space_group": "I4_1/amd", "share_of_atoms": 0.357, "formation_energy_eV_per_atom": -0.674, "structure_is_by_analogy": true}, {"formula": "InSe", "space_group": "R3m", "share_of_atoms": 0.143, "formation_energy_eV_per_atom": -0.654, "structure_is_from": "the Materials Project"}], "energy_above_that_mixture_meV_per_atom": 45}, "structure": {"cell": {"a": 11.309}, "sites": [["Zn", "4a", 0, 0, 0], ["In", "4c", 0.25, 0.25, 0.25], ["In", "16e", 0.6279, 0.6279, 0.6279], ["Se", "16e", 0.3834, 0.3834, 0.3834], ["Se", "16e", 0.8719, 0.8719, 0.8719]], "relaxed_in": "r²SCAN+rVV10", "before_relaxation": {"source": "a calculated one from the Alexandria database", "space_group": "F-43m", "cell": {"a": 11.502}, "sites": [["Zn", "4a", 0, 0, 0], ["In", "4c", 0.25, 0.25, 0.25], ["In", "16e", 0.6279, 0.6279, 0.6279], ["Se", "16e", 0.3843, 0.3843, 0.3843], ["Se", "16e", 0.8712, 0.8712, 0.8712]]}}, "notes_on_the_results": {"notes": ["Through its 4 Se, Zn shares corners with 12 In. Through its 4 Se, In1 shares corners with 12 In (In–Se–In 122°). Through its 6 Se, In2 shares edges with 6 In, and corners with 3 Zn and 3 In (In–Se–In 122°).", "No lower state came from starting with parallel spins."], "on_the_method": {"known_error": "On compounds with a large volume per atom in our tests, it missed measured formation enthalpies by 0.06 eV per atom and volumes by 1.7% on average. Its competing phases and elements may have used any of our builds. Put on one zero, their energies agreed within 0.13 meV per atom in nine of ten, but about one magnetic run in fifty ended in another state."}}, "run_times": {"relaxation_and_ground_state": ["The learned potential PET-MAD, first guess at the structure, which DFT may not use (14 atoms): 15 s on 4 vCPUs (AMD EPYC).", "r²SCAN+rVV10 single point, 5 runs (14 atoms): from 23 s (5×5×5 k-mesh, light settings) to 47 s (7×7×7 k-mesh) on 4 vCPUs (Intel Xeon), summing to 2.8 min.", "r²SCAN+rVV10 relaxation (14 atoms, 5×5×5 k-mesh, 4 steps): 11 s on 16 vCPUs (AMD EPYC).", "r²SCAN+rVV10 single point with band energies (14 atoms, 5×5×5 k-mesh, bands at 47 k-points): 8 s on 16 vCPUs (AMD EPYC).", "Together these used 17 vCPU-minutes."]}}